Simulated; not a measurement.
{"formula": "MgTiCu4Zn2", "space_group": "P4/mmm", "property": "electric field gradients and quadrupole couplings", "method": {"name": "r²SCAN", "program": "dft", "known_error": "In our tests on 74 crystals, 83 quadrupole couplings of various elements lay typically 10% from the measured ones, and within 25% four times in five, though small ones can be far off."}, "notes": ["The gradients are for atoms at rest. Vzz is the tensor's principal value of largest size. A coupling is the size of eQVzz/h, for the isotope's tabulated quadrupole moment Q (Stone, IAEA, INDC(NDS)-0833, 2021). A site's number counts its element's sites in the structure's order."], "caution": "Some of these results are doubtful; see the notes after them.", "structure": {"cell": {"a": 4.243, "c": 5.937}, "sites": [["Mg", "1a", 0, 0, 0], ["Ti", "1d", 0.5, 0.5, 0.5], ["Cu", "4i", 0, 0.5, 0.2596], ["Zn", "1b", 0, 0, 0.5], ["Zn", "1c", 0.5, 0.5, 0]], "relaxed_in": "r²SCAN", "starting_structure": "a calculated one from the Open Quantum Materials Database"}, "values": {"sites": {"Mg": {"Vzz_1e21_V_per_m2": 0.16, "asymmetry": 0.0, "isotope": "25Mg", "quadrupole_coupling_size_MHz": 0.775, "highest_NQR_line_MHz": 0.233}, "Ti": {"Vzz_1e21_V_per_m2": -1.16, "asymmetry": 0.0, "isotope": "49Ti", "quadrupole_coupling_size_MHz": 6.95, "highest_NQR_line_MHz": 1.49}, "Cu": {"Vzz_1e21_V_per_m2": -0.33, "asymmetry": 0.66, "Vzz_axis": "along c (towards a neighbouring Cu)", "isotope": "63Cu", "quadrupole_coupling_size_MHz": 1.78, "highest_NQR_line_MHz": 0.951}, "Zn1": {"Vzz_1e21_V_per_m2": 3.19, "asymmetry": 0.0, "isotope": "67Zn", "quadrupole_coupling_size_MHz": 9.42, "highest_NQR_line_MHz": 2.83}, "Zn2": {"Vzz_1e21_V_per_m2": -5.03, "asymmetry": 0.0, "isotope": "67Zn", "quadrupole_coupling_size_MHz": 14.8, "highest_NQR_line_MHz": 4.45}}}, "ground_state": {"method": "r²SCAN", "program": "dft", "energy_above_hull_meV_per_atom": 55, "magnetic_order": "none"}, "notes_on_the_results": {"notes": ["At Cu, a coarser mesh of k-points changes the gradient by 13%.", "By Löwdin's projections, Cu's d orbitals hold 9.76 electrons, and dxy + dx²−y² − (dxz + dyz)/2 − dz² is 0.00, with z along the axis of Vzz. These counts move charge from anions to cations, so they compare only between sites with like neighbours, and to about 0.03 electron. A positive imbalance makes Vzz more positive, but uneven p orbitals, which aren't counted, often outweigh it.", "At Mg, Ti, Zn1 and Zn2, a coarser mesh of k-points may change the gradient by up to a quarter, or by 0.04 × 10²¹ V/m² where it is small."]}, "run_times": {"this_property": ["r²SCAN single point with electric field gradients (8 atoms, 3,600 k-points): 20 s on 16 vCPUs (AMD EPYC).", "r²SCAN single point with electric field gradients (8 atoms, 1,694 k-points): 33 s on 4 vCPUs (AMD EPYC).", "r²SCAN single point (8 atoms, 768 k-points): 25 s on 4 vCPUs (AMD EPYC).", "Together these used 9.2 vCPU-minutes."]}}